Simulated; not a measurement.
{"formula": "MgSnO3", "space_group": "R-3", "property": "point defect", "of": {"defect": "Al on Sn's site"}, "method": {"name": "HSE06 supercell at one k-point, with the atoms held where r²SCAN left them after a search in PBEsol, and corrected for its size", "program": "VASP 6.6.1, with our DFT code for the band gap and the permittivities, and pydefect 0.10.1 for the correction", "known_error": "Only two deep acceptors' levels were checked, which were 0.06 and 0.13 eV deeper than measured; it binds localised holes less deeply than our study in r²SCAN, by up to 2 eV in the widest gaps."}, "notes": ["Charges from +3 to −1 were calculated, in a supercell of 80 atoms whose images lie 10.5 Å apart. There, at one mean-value k-point, away from Γ, VASP relaxed 17 defect structures with PBEsol, and then, with r²SCAN, the best at each charge that the defect held. A relaxation stops, often at its first step in the second functional, once it is predicted to gain under 4 meV more in the first or 8 meV in the second, and that gain is counted. One that runs out of steps may have up to 50 meV left. The size correction (after Kumagai and Oba) uses a static permittivity of 9.7 to 10.4 by axis.", "VASP then ran HSE06 on four of the defect's structures and on the perfect cell, with the atoms held. Those are the states that were stable in r²SCAN or might become so, and the hybrid hasn't tested any other charge. The valence-band top is the perfect cell's highest level, moved by r²SCAN's step from its k-point to the true top, and the gap of 4.5 eV is HSE06's by our DFT code. These values leave out spin–orbit coupling, which hardly changes the ground state's gap.", "Each charge's spin was chosen at a k-point that splits degenerate levels, and in PBEsol unless another came close there, so a higher one may be the true one. Only the nearest neighbours are listed, so longer bonds may be left out.", "The remaining notes are on the crystal's structure and ground state.", "The gap in r²SCAN is typically 20 to 30% too narrow, by our tests."], "caution": "Some of these results are doubtful; see the notes after them.", "structure": {"cell": {"a": 5.265, "c": 14.102}, "sites": [["Mg", "6c", 0, 0, 0.1435], ["Sn", "6c", 0, 0, 0.3523], ["O", "18f", 0.0056, 0.3031, 0.2512]], "relaxed_in": "r²SCAN", "starting_structure": "a calculated one from the Materials Project"}, "values": {"host_band_gap_eV": 4.51, "stable_charges": null, "transition_levels": [{"charges": "+1/0", "above_valence_band_eV": null, "below_conduction_band_eV": null}, {"charges": "0/-1", "above_valence_band_eV": 1.28, "below_conduction_band_eV": 3.23}]}, "ground_state": {"method": "r²SCAN", "program": "our DFT code", "energy_above_hull_meV_per_atom": 9, "magnetic_order": "none"}, "notes_on_the_results": {"notes": ["The study in r²SCAN has these doubts. At a charge of +2 the last hole lies on the host, is repelled by the defect, and is bound by less than the valence-band top moves from r²SCAN to HSE06, so that charge isn't counted. At a charge of +1 the second hole comes out 1.32 eV less deep than the first, but from plain r²SCAN, which tends to spread such carriers. So that charge may well lie lower, and its energy and levels aren't settled. By this method a hole also traps itself in the perfect crystal, by 0.67 eV, so no more than the rest of its depth binds it to the defect. Whether a charge more positive than +1 is stable isn't known, since that turns on an energy that this method can't give. The hybrid ran only on its structures, so a level beside a charge of +1 isn't settled here either.", "A charge of +2 isn't counted, since in r²SCAN the last carrier at +2 lies on the host, and is repelled by the defect.", "As the Fermi level rises through the gap, the defect's charge seems to go from +2 to +1, then 0, then −1. (+2/+1) isn't settled, and came out 0.30 eV above the valence-band top and 4.21 eV below the conduction-band bottom. (+1/0) isn't settled, and came out 0.78 eV above the valence-band top and 3.73 eV below the conduction-band bottom. (0/−1) lies 1.28 eV above the valence-band top and 3.23 eV below the conduction-band bottom.", "Counting from the valence-band top, the study from r²SCAN's energies, in the same gap, has (+2/+1) at 0.50 eV; (+1/0) unsettled at 0.50 eV; (0/−1) at 1.82 eV. That study's energy at a charge of 0 isn't plain r²SCAN's, whose self-interaction tends to spread a carrier. The trapped hole's energy is taken from its orbital, as calculated in the same structure without that carrier. Not all of that study's levels are settled.", "At a charge of −1, it has 6 O at 1.91 to 2.03 Å, where Sn had 6 O at 2.03 to 2.13 Å. At a charge of 0, with one unpaired electron and 65% of the atoms' spin on one O, it has 6 O at 1.88 to 2.07 Å, where Sn had 6 O at 2.03 to 2.13 Å. At a charge of +1, with two unpaired electrons and 82% of the atoms' spin on three O, it has 6 O at 1.85 to 2.03 Å, where Sn had 6 O at 2.03 to 2.13 Å. At a charge of +2, with three unpaired electrons and 70% of the atoms' spin on three O, it has 6 O at 1.87 to 1.92 Å, where Sn had 6 O at 2.03 to 2.13 Å, and lies 0.3 Å off the site.", "At a charge of +2, HSE06 leaves a force of 0.9 eV/Å, net of any in the perfect cell, on an atom, so that state might gain up to some tenths of an eV by relaxing. With self-interaction taken out, the study in r²SCAN traps a hole 1.82 eV from the valence-band top, at a charge of 0. Methods can differ by half an eV or more on such a carrier, even on one structure.", "That near the valence-band top, and at so high a charge, (+2/+1) may not lie in the gap at all, given the error of the correction for the cell's size.", "HSE06 often makes so wide a gap too narrow, by a few tenths of an eV or, in the widest, by over 2 eV, so levels may lie further from one edge or both than is given, and one just inside the true gap may be missed."]}, "run_times": {"this_property": ["Our DFT code, r²SCAN single point (10 atoms, 98 k-points): 7 s on 4 vCPUs (Intel Xeon Platinum 8259CL).", "Our DFT code, HSE06 single point with band energies (10 atoms, 4×4×4 k-mesh, bands at 2 k-points): 11 s on 16 vCPUs (AMD EPYC).", "Our DFT code, r²SCAN single point with band energies (10 atoms, 196 k-points, bands at 4 k-points): 7 s on 4 vCPUs (Intel Xeon Platinum 8488C).", "Our DFT code, r²SCAN DFPT Γ-point phonons, permittivity and Born charges with their ground state (10 atoms, 98 k-points, further k-points of its own for the field's response): 9 s on 16 vCPUs (AMD EPYC).", "pydefect, finite-size charge corrections, 30 runs: 1 to 3 s each on 4 vCPUs, summing to 73 s.", "Its runs, timed or not, include those on the perfect crystal, and the semilocal search for the defect's structures."]}}